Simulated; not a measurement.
{"formula": "Na3Ag5Br8", "space_group": "R-3m", "property": "relaxed structure and formation energy", "method": {"name": "r²SCAN+rVV10", "program": "dft"}, "notes": ["A learned potential took the relaxation's first steps, and DFT finished it. No distortion of lower symmetry was looked for, except any that an order of spins or orbitals brings, so the crystal may be unstable against one.", "The hull is built from a list of measured and predicted phases of these elements, in the same method. Most of those were relaxed by a learned potential and then loosely by DFT, which in a few left the potential's cell as it was.", "In our tests the cohesive energies of 22 transition metals missed by 0.4 eV per atom on average, and a compound carries its elements' errors in proportion.", "A label such as Ag1 counts that element's sites, in the structure's order.", "The formation energy is relative to bcc Na, fcc Ag and solid Br₂.", "Our list of phases has no other structure of this formula, so none was compared.", "r²SCAN+rVV10 puts Cu's and Ag's filled d levels too high, so such a compound's gap is typically 1 to 2 eV too narrow, and can close."], "structure": {"cell": {"a": 8.222, "c": 19.924}, "sites": [["Na", "9d", 0.5, 0, 0.5], ["Ag", "3a", 0, 0, 0], ["Ag", "3b", 0, 0, 0.5], ["Ag", "9e", 0.5, 0, 0], ["Br", "6c", 0, 0, 0.2517], ["Br", "18h", 0.1652, 0.8348, 0.5849]], "relaxed_in": "r²SCAN+rVV10", "before_relaxation": {"source": "a calculated one from the Alexandria database", "space_group": "R-3m", "cell": {"a": 8.391, "c": 20.257}, "sites": [["Na", "9d", 0.5, 0, 0.5], ["Ag", "3a", 0, 0, 0], ["Ag", "3b", 0, 0, 0.5], ["Ag", "9e", 0.5, 0, 0], ["Br", "6c", 0, 0, 0.2521], ["Br", "18h", 0.1644, 0.8356, 0.5856]]}}, "values": {"formation_energy_eV_per_atom": -0.934, "energy_above_hull_meV_per_atom": 13, "cohesive_energy_eV_per_atom": 2.88, "band_gap_eV": 1.72, "gap_is_direct": true, "least_direct_gap_eV": 1.72, "density_g_per_cm3": 5.33, "volume_Å3_per_atom": 24.3, "magnetic_order": "none", "dimensions_of_bonding": 3, "is_polar": false, "nearest_neighbours_Å": {"Ag–Br": 2.87, "Na–Br": 2.92}, "neighbours": {"Na": "6 Br at 2.92 Å [NaBr₆ octahedron]", "Ag1": "6 Br at 2.90 Å [AgBr₆ octahedron]", "Ag2": "6 Br at 2.90 Å [AgBr₆ octahedron]", "Ag3": "6 Br (4 at 2.87 and 2 at 2.88 Å) [AgBr₆ octahedron]", "Br1": "3 Ag at 2.88 Å and 3 Na at 2.92 Å", "Br2": "4 Ag (2 at 2.87 and 2 at 2.90 Å) and 2 Na at 2.92 Å"}, "lowest_mixture_of_other_formulas": [{"formula": "AgBr", "space_group": "Fm-3m", "share_of_atoms": 0.625, "formation_energy_eV_per_atom": -0.436, "structure_is_from": "the Materials Project"}, {"formula": "NaBr", "space_group": "Fm-3m", "share_of_atoms": 0.375, "formation_energy_eV_per_atom": -1.8, "structure_is_from": "the Materials Project"}], "energy_above_that_mixture_meV_per_atom": 13}, "notes_on_the_results": {"notes": ["Through its 6 Br, Na shares edges with 4 Na and 8 Ag, and corners with 6 Ag. Through their 6 Br, Ag1 and Ag2 each share edges with 6 Na and 6 Ag, and corners with 6 Ag (Ag–Br–Ag 179°). Through its 6 Br, Ag3 shares edges with 4 Na and 8 Ag, and corners with 6 Na.", "The relaxed crystal is itself among the listed phases, one from Alexandria.", "No moments survive from a start with parallel spins.", "The band gap is direct, at Γ."], "on_the_method": {"known_error": "On compounds with a large volume per atom in our tests, it missed measured formation enthalpies by 0.06 eV per atom and volumes by 1.7% on average. Its competing phases and elements may have used any of our builds. Put on one zero, their energies agreed within 0.13 meV per atom in nine of ten, but about one magnetic run in fifty ended in another state."}}, "run_times": {"relaxation_and_ground_state": ["The learned potential PET-MAD, first guess at the structure, which DFT may not use (16 atoms): 10 s on 4 vCPUs (AMD EPYC).", "r²SCAN+rVV10 single point, 2 runs (16 atoms): 9 s (3×3×3 k-mesh, spin-polarised) and 9 s (5×5×5 k-mesh) on 4 vCPUs (AMD EPYC).", "r²SCAN+rVV10 relaxation (16 atoms, 3×3×3 k-mesh, 5 steps): 8 s on 16 vCPUs (Intel Xeon).", "r²SCAN+rVV10 single point with band energies (16 atoms, 3×3×3 k-mesh, bands at 35 k-points): 11 s on 16 vCPUs (Intel Xeon).", "r²SCAN+rVV10 single point with band energies (16 atoms, 3×3×3 k-mesh, bands at 3 k-points): 6 s on 4 vCPUs (AMD EPYC).", "Together these used 7.3 vCPU-minutes."]}}